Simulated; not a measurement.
{"formula": "V3GaAl", "space_group": "C2/m", "property": "plasma frequency and Fermi velocity", "method": {"name": "r²SCAN", "program": "The DFT code and BoltzTraP2 26.3.1", "known_error": "In our tests on 28 metals, its plasma frequencies missed the measured ones by 13% in the median and were mostly too high, most of all in the magnets Fe and FeSn, at 1.7 and 2.6 times the measured."}, "notes": ["BoltzTraP2 interpolated the bands from 205 irreducible k-points. The sums over the Fermi surface are at 300 K, without spin–orbit coupling. The plasma frequency is Drude's, unscreened. All electrons are taken to have one mean free path λ, which isn't calculated. Correlations that make electrons heavier are left out.", "These are the figures of the magnetic order that is given, and can change much with that order.", "The remaining notes are on the crystal's structure and ground state.", "r²SCAN can give a metal moments that are too large, or that the real one lacks, and can choose the wrong order.", "r²SCAN's large moments on V made several metals' volumes over 5% too large in our tests."], "structure": {"cell": {"a": 12.328, "b": 4.46, "c": 5.312, "beta": 100.33}, "sites": [["V", "4i", 0.0051, 0, 0.2555], ["V", "4i", 0.2051, 0, 0.5734], ["V", "4i", 0.4049, 0, 0.8624], ["Ga", "4i", 0.4026, 0, 0.3691], ["Al", "4i", 0.2009, 0, 0.0766]], "relaxed_in": "r²SCAN", "starting_structure": "a calculated one from the Alexandria database"}, "values": {"plasma_frequency_eV": 1.34, "rms_fermi_velocity_1e5_m_per_s": 1.26, "resistivity_times_mean_free_path_1e-16_ohm_m2": 36.8, "lowest_plasma_frequency_eV": 1.03, "highest_plasma_frequency_eV": 1.59, "resistivity_times_mean_free_path_along_best_axis_1e-16_ohm_m2": 26.3, "resistivity_times_mean_free_path_along_worst_axis_1e-16_ohm_m2": 54.5}, "ground_state": {"method": "r²SCAN", "program": "dft", "energy_above_hull_meV_per_atom": 53, "magnetic_order": "antiferromagnetic"}, "notes_on_the_results": {"notes": ["The plasma frequency is 1.59 eV along b, 1.34 at 24° from [10−1] and 1.03 at 20° from [101], with a root mean square of 1.34. On their own k-mesh, these sums have 0.63 states per eV and atom at the Fermi level.", "The resistivity times λ is 26.3 × 10⁻¹⁶ Ω m² along b, 39.9 at 25° from [10−1] and 54.5 at 19° from [101], with a harmonic mean of 36.8."]}, "run_times": {"this_property": ["r²SCAN single point with band energies, 3 runs (20 atoms, 300 k-points, spin-polarised): from 45 s (bands at 85 k-points) to 1.7 min (bands at 320 k-points) on 16 vCPUs (AMD EPYC), summing to 3.4 min.", "BoltzTraP2, band interpolation and Boltzmann transport, 2 runs (20 atoms, 20 bands): 6 s (85 irreducible k-points) and 7 s (205 irreducible k-points) on 4 vCPUs (AMD EPYC).", "Together these used 54 vCPU-minutes."]}}